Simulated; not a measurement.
{"formula": "NaMnF3", "space_group": "Pnma", "property": "relaxed structure and ground state", "method": {"name": "PBE", "program": "dft", "in_general": "The crystal is relaxed with density functional theory in a plane-wave PAW code, using PBE, a GGA functional, with spin. DFT starts from a learned potential's guess (PET-MAD or PET-OMat) where that lies near the starting structure, and from the starting structure too where the guess goes far. A few collinear magnetic orders are tried wherever a moment survives, and the relaxation keeps the starting symmetry unless such an order lowers it. All this is at 0 K, for perfectly ordered crystals, without zero-point energy, spin–orbit coupling, a Hubbard U or long-range dispersion forces."}, "structure": {"cell": {"a": 5.812, "b": 8.094, "c": 5.599}, "sites": [["Na", "4c", 0.0557, 0.25, 0.5155], ["Mn", "4a", 0, 0, 0], ["F", "4c", 0.4489, 0.25, 0.3843], ["F", "8d", 0.1978, 0.5613, 0.306]], "relaxed_in": "PBE", "starting_structure": "a measured one from the Crystallography Open Database", "before_relaxation": {"space_group": "Pnma", "cell": {"a": 5.747, "b": 8.004, "c": 5.548}, "sites": [["Na", "4c", 0.0532, 0.25, 0.4926], ["Mn", "4a", 0, 0, 0], ["F", "4c", 0.4466, 0.25, 0.3792], ["F", "8d", 0.1935, 0.5578, 0.3124]]}}, "values": {"volume_Å3_per_atom": 13.17, "density_g_per_cm3": 3.4, "formation_energy_eV_per_atom": -2.505, "band_gap_eV": 2.26, "least_direct_gap_eV": 2.39, "magnetic_order": "antiferromagnetic", "net_spin_moment_μB_per_formula_unit": 0.0, "largest_atomic_spin_moment_μB": 4.15}, "measured": ["Measured at an unlisted temperature: a = 5.747 Å, b = 8.004 Å and c = 5.548 Å (Ricerca Scientifica 39, 21, 1969; COD 1527946). The relaxed volume is 3.2% larger. In the measured cell, the relaxed fractional coordinates put every atom within 0.13 Å of its measured place."], "notes_on_the_results": {"notes": ["Relaxed NaMnF₃: space group Pnma, 20 atoms in the primitive cell, 13.17 Å³ per atom, 3.40 g/cm³", "Neighbours: Na has 8 F at 2.32 to 2.90 Å [1 more F at 3.42 Å]. Mn has 6 F (4 at 2.12 and 2 at 2.15 Å) [MnF₆ octahedron]. F1 has 2 Mn at 2.15 Å and 2 Na at 2.32 and 2.40 Å. F2 has 2 Mn at 2.12 Å (144° apart) and 3 Na (1 at 2.35, 1 at 2.65 and 1 at 2.90 Å). The shortest Na–Mn distance is 3.28 Å and Na–Na 3.92 Å.", "Formation energy: −2.505 eV per atom, from bcc Na (space group Im-3m), α-Mn (space group I-43m, taken as ferrimagnetic, unlike the real metal) and F₂ molecules.", "Magnetism: antiferromagnetic, with no net moment. Spins are opposed in all of the Mn–Mn pairs at 4.04 Å and in none at 5.60 Å. The spins form alternating (110) layers, 2.4 Å apart. The pairs that F bridges at over 140° are Mn–F–Mn at 4.04 Å (141 to 144°), all opposed. The moments within atomic spheres, whose radii are about 0.4 of each atom's shortest bond and so grow with it, are Mn ±4.15 μB.", "This is the lowest state found from 17 collinear starts. On the structure relaxed from parallel spins, rougher runs with fewer k-points give the states these energies in meV per Mn, by the share of Mn–Mn pairs that are opposed: this order (all at 4.05 Å, none at 5.61 Å and none at 5.73 Å), −55; 5/6 at 4.05 Å, none at 5.61 Å and half at 5.73 Å, −47; 2/3 at 4.05 Å, none at 5.61 Å and all at 5.73 Å, −39; 2/3 at 4.05 Å, none at 5.61 Å and half at 5.73 Å, −37; parallel, 0. With each relaxed and with the full k-points, this state lies 56 meV per Mn below parallel spins. The list leaves out further states, from −36 up.", "Band gap (PBE): 2.26 eV, indirect, from the zone-boundary point k = (0, 0.5, 0.5) to Γ. The least direct gap is 2.39 eV, at Γ. Here k is in the reciprocal axes of the conventional cell."]}, "run_times": {"this_calculation": ["PBE single point, 21 runs (spin-polarised): from 7 s (20 atoms, 24 k-points, light settings) to 24 s (40 atoms, 12 k-points, light settings) on 4 vCPUs, summing to 4.7 min.", "PBE single point (20 atoms, 150 k-points, spin-polarised): 7 s on 16 vCPUs (AMD EPYC).", "PBE relaxation, 2 runs (20 atoms, 36 k-points, spin-polarised): 7 s (5 steps) and 13 s (7 steps) on 16 vCPUs (AMD EPYC).", "PBE single point with band energies, 3 runs (20 atoms, 150 k-points, spin-polarised): from 8 s (bands at 20 k-points) to 12 s (bands at 98 k-points) on 16 vCPUs, summing to 30 s.", "Together these used 34 vCPU-minutes."]}}